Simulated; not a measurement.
{"fragment": "Al(CH3CH(CH2)CH3)2(acac)", "formula": "AlC13H25O2", "abbreviations": {"CH3CH(CH2)CH3": "isobutyl, C4H9", "acac": "acetylacetonate, C5H7O2"}, "face": "NiAl(100)", "about": "Part of a network of reactions for the thermal atomic layer deposition of NiAl on itself. The slab was cut from the crystal at rev-vdW-DF2's lattice (a = 2.881 Å), and is 8.6 Å thick, with its lowest 57% of atoms held and Al outermost. In rev-vdW-DF2 its surface energy is 26% above that of the lowest face that was tried, (110), at chemical potentials midway between those of the film's equilibria with its two neighbouring solids. In rev-vdW-DF2's tests of this slab with Cl, CO and an adatom, a finer k-mesh than the energies' moved an energy of adsorption by up to 0.02 eV (1.4%), a wider cell (where the site was the same) by 0.007 eV (0.4%), and more held layers by 0.03 eV (1.9%), where the percentages are of those energies' mean size.", "method": "Plane-wave PAW DFT. rev-vdW-DF2 made the structures and vibrations, from starts that learned potentials proposed, and r²SCAN+rVV10, optB88-vdW and RPBE are single points on those structures. optB88-vdW is close kin to rev-vdW-DF2, so their agreement shows little, and RPBE has no dispersion, so it binds large fragments too weakly. A star marks what is adsorbed. Each fragment is alone in its cell on a clean face, where a film that grows is crowded and rough. Energies are electronic, with no zero-point energy unless they say so. The slab is Al72Ni54, with its lowest 72 atoms held, in a cell of 1.49 nm² by 30 Å, with a dipole correction. Its k-mesh is 2×2 shifted for structures and 3×3 shifted for energies, which are extrapolated from a Gaussian smearing of 0.2 eV. Each energy had a search for lower electronic states. rev-vdW-DF2's also tested for a magnet, and the other methods have spin only where it found one. Free molecules and solids were relaxed in rev-vdW-DF2 too, in cells and meshes of their own, and each method has one cutoff for them and the slab. Atoms count as bonded within 1.22 times the sum of their covalent radii plus 0.1 Å, and hollows of different stacking aren't told apart. Wavenumbers are with the slab held still, so by the reduced mass the stretch of a bond to one of its atoms is too low, by up to about half where that atom is much the lighter.", "search": "The learned potential PET-MAD relaxed 112 starts, which were made by docking it at random sites. It then tried 96 changes to the lowest. Another learned potential relaxed 144 more starts. DFT relaxed 4 of the proposed structures.", "known_errors": ["Against 9 binding energies of H, O and small molecules on Ru, Rh and Ir, derived from measurements, the mean absolute error was 0.33 eV (29% of the mean size) in rev-vdW-DF2, 0.49 (43%) in r²SCAN+rVV10, 0.33 (29%) in optB88-vdW and 0.29 (25%) in RPBE. In rev-vdW-DF2, all of them were too strong. RPBE's error is mostly that of NH₃ and two alkanes, which it binds too weakly or not at all. In rev-vdW-DF2, 7 differences between them of over 0.2 eV (0.61 on average) were 25% off, and 100% had the right sign. So rev-vdW-DF2 missed our pass mark (0.2 eV and 25%, with differences under 50% off and 85% right in sign). Trends between faces are barely tested. No measured case had a halogen, a precursor or a large ligand, or was on Mo or a compound.", "In all 26 whole reactions that were checked against tabulated enthalpies (of metal halides, carbonyls and RuO₄), all four methods put the way from the gaseous precursor to the film too far uphill, by a mean 1.6 to 1.9 eV a molecule (47% to 57% of the mean size). Their spread doesn't show this error, and how it's shared among the steps is unknown.", "A random 75 early fragments were searched again, about three times as hard and from another seed. In rev-vdW-DF2 that found a state over 0.1 eV lower (3% of a mean formation energy) in 6 of them, by at most 0.8 eV. The larger ones among them had had about 50 to 65 starts on PET-MAD, where later ones have 112."], "first_starts_that_became_something_else_on_PET-MAD": {"Al(CH3CH(CH2)CH3)(acac)* + CH3CH(CH2)CH3*": 21, "Al(acac)* + 2 CH3CH(CH2)CH3*": 1, "Al(CH3C(O)CC(CH3)O)(CH3CH(CH2)CH3)2* + H*": 1}, "adsorption_energy_eV": {"reaction": "Al(CH3CH(CH2)CH3)2(acac)(g) → Al(CH3CH(CH2)CH3)2(acac)*", "rev-vdW-DF2": -3.43, "r²SCAN+rVV10": -3.77, "optB88-vdW": -3.62, "RPBE": -1.01, "range": "2.76 eV, 93% of their mean size (0.34 eV without RPBE)", "signs": "agree"}, "formation_energy_eV": {"reaction": "Al(solid) + 13 CH4(g) + 2 H2O(g) → Al(CH3CH(CH2)CH3)2(acac)* + 15.5 H2(g)", "rev-vdW-DF2": 5.11, "r²SCAN+rVV10": 6.0, "optB88-vdW": 4.51, "RPBE": 9.91, "range": "5.40 eV, 85% of their mean size (1.49 eV without RPBE)", "signs": "agree"}, "desorption": {"about": "Whole, by detailed balance with an ideal gas, assuming that every collision sticks with no barrier, on 15 sites a nm². It may react sooner. The adsorbate's atoms vibrate harmonically on a rigid slab, with imaginary modes and those under 50 cm⁻¹ raised to that, which understates the entropy of what is loosely bound.", "°C": [200, 300, 400], "rev-vdW-DF2_zero_point_change_on_adsorbing_eV": -0.06, "free_energy_of_adsorption_at_10_Pa_eV": {"rev-vdW-DF2": [-1.81, -1.45, -1.11], "r²SCAN+rVV10": [-2.14, -1.79, -1.44], "optB88-vdW": [-1.99, -1.64, -1.29], "RPBE": [0.62, 0.97, 1.32]}, "log10_rate_constant_per_s": {"rev-vdW-DF2": [-15.5, -9.1, -4.6], "r²SCAN+rVV10": [-19.1, -12.0, -7.1], "optB88-vdW": [-17.5, -10.7, -6.0], "RPBE": [10.3, 12.2, 13.5], "range": [29.4, 24.2, 20.6], "range_without_RPBE": [3.6, 2.9, 2.5]}}, "in_rev-vdW-DF2": {"bonded": "C to 1 Al (×2); O to 1 Al (×2)", "bonds_to_the_slab_Å": {"C32–Al(s)": [2.24], "O33–Al(s)": [1.9], "C36–Al(s)": [2.2], "O41–Al(s)": [1.9]}, "own_bonds_Å": {"Al1–C2": 1.99, "C2–C5": 1.53, "C5–C7": 1.53, "C5–C11": 1.53, "Al1–C15": 1.99, "C15–C18": 1.54, "C18–C20": 1.53, "C18–C24": 1.53, "C28–C32": 1.51, "Al1–O33": 1.89, "C32–O33": 1.46, "C32–C34": 1.42, "C34–C36": 1.43, "C36–C37": 1.52, "Al1–O41": 1.88, "C36–O41": 1.47}, "bader_charge_e": -2.0, "bader_charges_e": {"Al1": 2.37, "C2": -0.66, "C5": 0.08, "C7": 0.01, "C11": 0.01, "C15": -0.65, "C18": 0.09, "C20": 0.03, "C24": 0.02, "C28": 0.03, "C32": 0.01, "O33": -1.41, "C34": -0.1, "C36": -0.02, "C37": 0.03, "O41": -1.41}, "work_function_eV": {"clean": 4.24, "with_it": 3.7}, "largest_move_of_a_slab_atom_Å": 0.17, "wavenumbers_cm-1": "30 45 48 73 74 79 89 92 96 120 153 161 171 196 199 207 229 233 235 239 247 258 261 268 276 287 338 349 366 373 382 389 412 414 420 471 512 551 559 601 620 655 665 680 736 770 796 803 827 880 897 928 931 935 938 946 963 985 998 1002 1013 1023 1045 1053 1107 1139 1149 1149 1167 1186 1191 1220 1230 1233 1250 1303 1308 1343 1345 1347 1351 1357 1366 1369 1390 1404 1407 1423 1425 1427 1429 1436 1440 1442 1449 1452 1453 1463 2533 2791 2884 2888 2896 2907 2910 2914 2919 2920 2923 2925 2970 2971 2977 2980 2982 2983 2986 2992 2995 2999 2999 3001 3044", "poses_and_their_eV_above_it_on_the_structures_mesh": [["C to 1 Al (×2); O to 1 Al (×2)", 0.0], ["C to 1 Al (×2); O to 1 Al (×2)", 0.08]], "structure_Å": "Al1 0.00 0.00 3.01; C2 -1.49 -1.31 3.10; H3 -2.29 -1.12 2.35; H4 -1.98 -1.08 4.07; C5 -1.15 -2.81 3.11; H6 -0.91 -3.11 2.04; C7 0.10 -3.15 3.91; H8 0.30 -4.23 3.89; H9 0.99 -2.64 3.51; H10 -0.03 -2.85 4.97; C11 -2.34 -3.67 3.53; H12 -3.23 -3.45 2.93; H13 -2.12 -4.75 3.43; H14 -2.59 -3.48 4.59; C15 0.66 0.51 4.82; H16 1.44 -0.23 5.09; H17 1.18 1.49 4.84; C18 -0.41 0.51 5.92; H19 -0.88 -0.50 5.94; C20 0.20 0.74 7.31; H21 0.68 1.73 7.35; H22 -0.56 0.71 8.10; H23 0.97 -0.01 7.53; C24 -1.52 1.53 5.66; H25 -2.00 1.38 4.67; H26 -1.12 2.55 5.68; H27 -2.31 1.47 6.42; C28 3.65 0.11 2.87; H29 4.07 -0.81 2.45; H30 3.32 -0.10 3.90; H31 4.45 0.87 2.90; C32 2.48 0.60 2.03; O33 1.46 -0.44 1.89; C34 1.99 1.91 2.27; H35 2.73 2.62 2.63; C36 0.70 2.45 2.00; C37 0.26 3.62 2.86; H38 -0.66 4.07 2.46; H39 0.05 3.29 3.89; H40 1.04 4.40 2.89; O41 -0.38 1.46 1.89; Al(s) 3.21 1.09 -0.03; Al(s) 1.24 -0.90 0.06; Al(s) 1.16 3.16 -0.03; Al(s) -0.84 1.20 0.06"}, "run_times": ["a search for a fragment's poses with the learned potential PET-MAD (167 atoms): 2,220 s on 16 vCPUs (AMD EPYC).", "relaxations with a learned potential, and not DFT (167 atoms): 40 s on one shared H100.", "rev-vdW-DF2 relaxation of a slab, 5 runs (126 to 167 atoms): 69 to 881 s each on 16 vCPUs (AMD EPYC, Intel Xeon).", "rev-vdW-DF2 single point on a slab, with a search for lower electronic states, 3 runs (126 to 167 atoms): 56 to 1,028 s each on 16 vCPUs (AMD EPYC, Intel Xeon).", "r²SCAN+rVV10 single point on a slab, with a search for lower electronic states, 2 runs (126 to 167 atoms): 351 to 390 s each on 16 vCPUs (AMD EPYC).", "optB88-vdW single point on a slab, with a search for lower electronic states, 2 runs (126 to 167 atoms): 220 to 435 s each on 16 vCPUs (Intel Xeon).", "RPBE single point on a slab, with a search for lower electronic states, 2 runs (126 to 167 atoms): 76 to 95 s each on 16 vCPUs (AMD EPYC).", "rev-vdW-DF2 force constants of an adsorbate by finite differences in the DFT code, 7 runs (167 atoms): 970 to 2,437 s each on 16 vCPUs (AMD EPYC, Intel Xeon)."]}